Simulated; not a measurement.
{"formula": "Li2USn3Se6", "space_group": "C2/m", "property": "Mössbauer parameters", "of": {"nucleus": "119Sn"}, "method": {"name": "r²SCAN+rVV10", "program": "dft", "known_error": "In our tests its isomer shifts missed 27 measured ones by 0.12 mm/s on average, and its splittings were typically a quarter off, and too large for tin(II)."}, "notes": ["The parameters are for atoms at rest. Velocities are for the γ ray of 23.87 keV. The splitting has the sign of eQVzz, for the excited level's tabulated quadrupole moment Q of −132 mb (Stone, IAEA, INDC(NDS)-0833, 2021). A site's number counts its element's sites in the structure's order.", "The hyperfine field rests on the calculated magnetic order, leaves out its orbital and dipolar parts, and isn't given as a value. At Sb in Pd₂MnSb it was 15% too large (Phys. Rev. C 13, OSTI 7362589).", "The isomer shift is against CaSnO₃ or SnO₂, from the density at the nucleus by a straight line that is fitted to the measured shifts of 27 sites. How well it ranks similar crystals hasn't been tested.", "Spin–orbit coupling is left out, which can move the gradients at and beside U and Sn. In our tests it moved some heavy elements' by next to nothing, and Bi's in Bi₂Se₃ by over half.", "The gradients are those of the magnetic state, whose order, uneven filling of the orbitals or slight distortion can give a site a gradient or an asymmetry that the structure's symmetry forbids.", "Where the asymmetry is near 1, the signs and Vzz's axis say little.", "The remaining notes are on the crystal's structure and ground state.", "A partly filled 5f shell has several states in r²SCAN, and a calculation can end in one that is up to 0.1 eV per atom above the lowest, with another gap and another ranking of the magnetic orders.", "The ground state's moments on uranium are the spins alone, without the orbital moments that spin–orbit coupling brings. The real moments on uranium, and their order, may be quite different, or they may vanish.", "r²SCAN puts the filled 5f levels of uranium too high and the empty ones too low, so the real gap may be much wider than r²SCAN's.", "r²SCAN+rVV10 can choose the wrong magnetic order, or give one to a crystal that really has none."], "caution": "The crystal's structure or ground state is in some doubt; see the notes after the results.", "values": {"sites": {"Sn1": {"isomer_shift_mm_per_s": 3.92, "quadrupole_splitting_mm_per_s": -0.25, "Vzz_1e21_V_per_m2": 2.67, "asymmetry": 0.87, "Vzz_axis": "towards a neighbouring Se", "contact_hyperfine_field_T": null}, "Sn2": {"isomer_shift_mm_per_s": 3.87, "quadrupole_splitting_mm_per_s": -0.11, "Vzz_1e21_V_per_m2": 1.34, "asymmetry": 0.34, "Vzz_axis": "at 52° to its shortest bond (to Se)", "contact_hyperfine_field_T": null}}, "mean_isomer_shift_mm_per_s": 3.89}, "structure": {"cell": {"a": 7.09, "b": 12.279, "c": 7.351, "beta": 108.08}, "sites": [["Li", "4g", 0, 0.3228, 0], ["U", "2a", 0, 0, 0], ["Sn", "2d", 0, 0.5, 0.5], ["Sn", "4h", 0, 0.1639, 0.5], ["Se", "4i", 0.2413, 0, 0.7504], ["Se", "8j", 0.2419, 0.1618, 0.2289]], "relaxed_in": "r²SCAN+rVV10", "starting_structure": "a calculated one from the Alexandria database"}, "ground_state": {"method": "r²SCAN+rVV10", "program": "dft", "energy_above_hull_meV_per_atom": 54, "magnetic_order": "antiferromagnetic"}, "notes_on_the_results": {"notes": ["At Sn1 the calculation gives a contact hyperfine field of zero.", "At Sn2 the calculation gives a contact hyperfine field of zero.", "By Löwdin's projections, Sn1's valence shell holds 1.92 s and 1.64 p electrons, of which the p orbital along the axis of Vzz holds 0.53 electrons, and the two across it 0.55 each on average; Sn2's valence shell holds 1.91 s and 1.66 p electrons, of which the p orbital along the axis of Vzz holds 0.55 electrons, and the two across it 0.56 each on average. These counts move charge from anions to cations, so they compare only between sites with like neighbours, and to about 0.03 electron. In our tests an imbalance of under 0.2 electron followed the gradient poorly. In a few test crystals an s electron was worth about +3.6 mm/s of shift, and a p electron −0.4.", "The remaining notes are on the crystal's structure and ground state.", "The ground state's band edges weren't searched for again with spin–orbit coupling, so its gap with that may be too wide."]}, "run_times": {"this_property": ["r²SCAN+rVV10 single point with electric field gradients (24 atoms, 80 k-points, spin-polarised): 29 min on 16 vCPUs (Intel Xeon).", "r²SCAN+rVV10 single point (24 atoms, 80 k-points, spin-polarised): 19 min on 16 vCPUs (Intel Xeon).", "Together these used 13 vCPU-hours."]}}